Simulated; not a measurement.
{"formula": "Tl5PS4Br2", "space_group": "Amm2", "property": "Bader charges", "method": {"name": "r²SCAN+rVV10, with Bader's analysis of the density", "program": "our DFT code", "known_error": "In our tests on over 100 crystals, our DFT code's and VASP's mean charges of an element differed by 0.01 e in the median, and by about 0.3 e at most, in perchlorates, where our DFT code's match a calculation with all the electrons."}, "notes": ["A Bader charge is not an oxidation state: in a salt it's usually smaller, and in an alloy it also counts how the atoms share the space.", "Our own script averages the atoms' charges, and gives any maximum of the density on a bond between two like atoms of a non-metal or metalloid to those atoms.", "The values leave out spin–orbit coupling.", "The remaining notes are on the crystal's structure and ground state.", "Without spin–orbit coupling, the gap in r²SCAN+rVV10 of a halide of Tl or Pb is typically about 10% too narrow.", "With spin–orbit coupling a gap in r²SCAN+rVV10 is usually too narrow, so it needn't be nearer the real one than the gap without."], "caution": "The crystal's structure or ground state is in some doubt; see the notes after the results.", "values": {"mean_charges_e": {"Tl": 0.62, "P": 1.53, "S": -0.84, "Br": -0.65}, "mean_basin_volumes_Å3": {"Tl": 32.1, "P": 10.5, "S": 29.2, "Br": 35.0}}, "structure": {"cell": {"a": 9.427, "b": 9.593, "c": 7.972}, "sites": [["Tl", "2a", 0, 0, 0], ["Tl", "8f", 0.268, 0.1849, 0.4226], ["P", "2b", 0.5, 0, -0.015], ["S", "4c", 0.3206, 0, 0.8393], ["S", "4e", 0.5, 0.1762, 0.1321], ["Br", "4d", 0, 0.2048, 0.6895]], "relaxed_in": "r²SCAN+rVV10", "starting_structure": "a calculated one from the Alexandria database"}, "ground_state": {"method": "r²SCAN+rVV10", "program": "our DFT code", "energy_above_hull_meV_per_atom": 50, "magnetic_order": "none"}, "notes_on_the_results": {"notes": ["The remaining notes are on the crystal's structure and ground state.", "The crystal's relaxation moved far from the starting structure."]}, "run_times": {"this_property": ["Our DFT code, r²SCAN+rVV10 single point with Bader charges (12 atoms, 108 k-points): 41 s on 4 vCPUs (Intel Xeon)."]}}